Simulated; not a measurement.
{"material": "amorphous Hf₀.₇Lu₀.₃O₁.₈₅ on Si", "family": "amorphous insulators on silicon, germanium and other cubic channels", "design": {"channel": "Si", "host": "Hf", "guest": "Lu", "share": 0.3, "nitrogen": 0}, "what": "one periodic stack of amorphous Hf₀.₇Lu₀.₃O₁.₈₅ and Si(001), with two interfaces", "formula": "Hf28Lu12O90Si88", "method": "A stack is periodic, with two abrupt interfaces on Si(001), and has no native oxide, interlayer, hydrogen or fixed charge. The insulator has just enough extra anions to take the electrons of the faces' cut bonds. The insulator was melted and quenched between the faces by the learned potential PET-MAD, with every mass set to 25 u, under restraints that keep the channel whole, its back bonds free of anions, the anions apart and the film unpolarised. Then r²SCAN relaxed it for up to about eight steps at one k-point, with the channel's inner planes held, and lined up the two sides by the potentials at their atoms. The insulator's edges are medians over 6 cells of the glass alone, which PET-MAD quenched and r²SCAN relaxed. They are from PBE0 with 1/ε∞ of exact exchange, in one snapshot of PET-MAD's zero-point and 300 K vibrations. The channel's edges are HSE06's at r²SCAN's lattice, with the valence edge raised as spin–orbit coupling raises r²SCAN's. The code is our DFT code, but for the channel's lattice and spin–orbit shift and the glass's ε∞, which are VASP's.", "check_against_measurements": {"summary": "This method failed its check, against internal photoemission from one group on 12 channels and photoemission from seven groups on silicon. Between channels, a change in the insulator's conduction edge over the channel's valence edge was 0.68 eV off (root mean square), where 0.5 was allowed and predicting no change gives 0.70. A change of insulator was 0.69 eV off for electrons, against 0.64, and 0.87 for holes, against 0.92. Without silica, both were about twice as far off as predicting no change. Against internal photoemission, the conduction edges of insulators other than silica lay 0.5 eV too low on silicon, on average, and 0.5 eV too high on germanium. Barriers for holes were 0.7 eV too high on average, and Al₂O₃'s and HfO₂'s on silicon 0.9 to 2.3 eV too high. Nine of the alloy channels weren't compared, SiGe among them. The channel's gap, which the barrier for electrons subtracts, is unchecked, as are the density, the permittivity and the bonds.", "properties": {}}, "caveats": ["The potential feels no long-range field, and it sets where the ions near the interface end up, and so the interface's dipole. Melting eight pairs again in r²SCAN moved their mean barriers by up to 0.7 eV, and the standard errors leave that out.", "A stack has a gap if r²SCAN gives it over 0.3 eV at its one k-point. The others are averaged in, and the mean is unsound if they are the majority.", "By our own rule, a cell is partly crystallised if its cations' strongest Bragg peak is over half a perfect crystal's. Glassy ones have 0.15 to 0.4 of it, and some lie between.", "The hybrid's gaps of these glasses can miss those of real films by about 2 eV either way. Silica's is 9.9 eV against a measured 8.9 (Afanas'ev and Stesmans, 2000)."], "against_photoemission": "This very pair wasn't compared. In the check's HfO₂ on Si, the insulator's conduction edge over the channel's valence edge is 0.65 eV below the median of 3 series of measurements (whose values span 0.1 eV), and the barrier for holes is 1.12 eV above the median of 6 series of measurements (whose values span 0.6 eV). In the check's Hf₀.₇Si₀.₃O₂ on Si, the insulator's conduction edge over the channel's valence edge is 0.37 eV below the median of 2 series of measurements (whose values span 0.5 eV), and the barrier for holes is 1.20 eV above the median of 2 series of measurements (whose values span 0.6 eV). In the check's Hf₀.₉Si₀.₁O₂ on Si, the insulator's conduction edge over the channel's valence edge is 0.25 eV below one group's measured value, and the barrier for holes is 0.63 eV above one group's measured value. This design may miss by another amount.", "this_stack": {"electron_barrier_ev": 1.386, "hole_barrier_ev": 3.598, "r2scan_gap_at_one_k_point_ev": 1.256}, "mean_of_all_stacks": {"electron_barrier_ev": 1.491, "hole_barrier_ev": 3.492, "percent_with_a_gap": 100.0}, "partly_crystallised": false, "strongest_bragg_peak_of_the_cations": 0.298, "mean_atom_of_the_channel_faces": {"bonds_to_insulator_anions": 2.0, "bonds_to_insulator_cations": 0.0, "bonds_along_the_face": 0.0, "share_with_under_four_bonds": 0.0}, "largest_force_left_ev_angstrom": 0.111, "quench_ps": 13.8, "structure_from_learned_potential": {"lattice_angstrom": [[10.88, 0.0, 0.0], [0.0, 10.88, 0.0], [0.0, 0.0, 30.755]], "sites_fractional": [["Si", 0.0066, 0.0127, 0.4399], ["Si", 0.2193, 0.212, 0.4428], ["Si", 0.0312, 0.5125, 0.4467], ["Si", 0.2267, 0.7255, 0.4373], ["Si", 0.5194, 0.0165, 0.4484], ["Si", 0.7228, 0.2283, 0.4419], ["Si", 0.5157, 0.4979, 0.451], ["Si", 0.7118, 0.724, 0.4475], ["Si", 0.1256, 0.3687, 0.3995], ["Si", 0.3716, 0.1139, 0.4009], ["Si", 0.117, 0.8705, 0.3965], ["Si", 0.3768, 0.6113, 0.4009], ["Si", 0.6172, 0.3703, 0.3991], ["Si", 0.8687, 0.1253, 0.3976], ["Si", 0.6175, 0.8701, 0.4014], ["Si", 0.8727, 0.6208, 0.4058], ["Si", 0.9962, 0.2505, 0.3541], ["Si", 0.2488, 0.9943, 0.3541], ["Si", 0.9904, 0.7438, 0.3551], ["Si", 0.2501, 0.4943, 0.3546], ["Si", 0.4924, 0.2456, 0.3551], ["Si", 0.7458, 0.9942, 0.355], ["Si", 0.4951, 0.7457, 0.3555], ["Si", 0.7496, 0.4981, 0.3568], ["Si", 0.125, 0.125, 0.3095], ["Si", 0.375, 0.375, 0.3095], ["Si", 0.125, 0.625, 0.3095], ["Si", 0.375, 0.875, 0.3095], ["Si", 0.625, 0.125, 0.3095], ["Si", 0.875, 0.375, 0.3095], ["Si", 0.625, 0.625, 0.3095], ["Si", 0.875, 0.875, 0.3095], ["Si", 0.0, 0.0, 0.2653], ["Si", 0.25, 0.25, 0.2653], ["Si", 0.0, 0.5, 0.2653], ["Si", 0.25, 0.75, 0.2653], ["Si", 0.5, 0.0, 0.2653], ["Si", 0.75, 0.25, 0.2653], ["Si", 0.5, 0.5, 0.2653], ["Si", 0.75, 0.75, 0.2653], ["Si", 0.125, 0.375, 0.2211], ["Si", 0.375, 0.125, 0.2211], ["Si", 0.125, 0.875, 0.2211], ["Si", 0.375, 0.625, 0.2211], ["Si", 0.625, 0.375, 0.2211], ["Si", 0.875, 0.125, 0.2211], ["Si", 0.625, 0.875, 0.2211], ["Si", 0.875, 0.625, 0.2211], ["Si", 0.0, 0.25, 0.1769], ["Si", 0.25, 0.0, 0.1769], ["Si", 0.0, 0.75, 0.1769], ["Si", 0.25, 0.5, 0.1769], ["Si", 0.5, 0.25, 0.1769], ["Si", 0.75, 0.0, 0.1769], ["Si", 0.5, 0.75, 0.1769], ["Si", 0.75, 0.5, 0.1769], ["Si", 0.125, 0.125, 0.1327], ["Si", 0.375, 0.375, 0.1327], ["Si", 0.125, 0.625, 0.1327], ["Si", 0.375, 0.875, 0.1327], ["Si", 0.625, 0.125, 0.1327], ["Si", 0.875, 0.375, 0.1327], ["Si", 0.625, 0.625, 0.1327], ["Si", 0.875, 0.875, 0.1327], ["Si", 0.0038, 0.9985, 0.0893], ["Si", 0.2546, 0.2497, 0.0842], ["Si", 0.0002, 0.5028, 0.0849], ["Si", 0.2489, 0.75, 0.0869], ["Si", 0.4986, 0.004, 0.0859], ["Si", 0.7485, 0.2521, 0.0876], ["Si", 0.4989, 0.4967, 0.0892], ["Si", 0.7555, 0.7496, 0.0877], ["Si", 0.1268, 0.3793, 0.0396], ["Si", 0.3875, 0.1296, 0.0347], ["Si", 0.1254, 0.8773, 0.0418], ["Si", 0.3744, 0.6191, 0.045], ["Si", 0.6238, 0.3787, 0.0427], ["Si", 0.8803, 0.1268, 0.0471], ["Si", 0.6338, 0.8815, 0.0453], ["Si", 0.8792, 0.6321, 0.0383], ["Si", 0.0201, 0.226, 0.0002], ["Si", 0.232, 0.0185, 0.9964], ["Si", 0.9753, 0.7918, 0.9934], ["Si", 0.271, 0.4857, 0.9943], ["Si", 0.4927, 0.2895, 0.9871], ["Si", 0.7691, 0.9998, 0.0003], ["Si", 0.5285, 0.7268, 0.0085], ["Si", 0.7281, 0.5215, 0.9989], ["O", 0.66, 0.4843, 0.8599], ["O", 0.7251, 0.0889, 0.9616], ["Hf", 0.0413, 0.2176, 0.8901], ["O", 0.9493, 0.7111, 0.5341], ["Hf", 0.7136, 0.8992, 0.629], ["Hf", 0.431, 0.8292, 0.9102], ["O", 0.8641, 0.8908, 0.9845], ["O", 0.1276, 0.125, 0.9893], ["O", 0.5346, 0.6793, 0.6761], ["O", 0.7166, 0.8417, 0.702], ["Hf", 0.3296, 0.4413, 0.6948], ["Hf", 0.6237, 0.6693, 0.8439], ["O", 0.7161, 0.5849, 0.7233], ["Hf", 0.5474, 0.3363, 0.8617], ["Lu", 0.8408, 0.1537, 0.8106], ["O", 0.7685, 0.4425, 0.9576], ["Hf", 0.5942, 0.7142, 0.7387], ["O", 0.319, 0.0476, 0.6705], ["O", 0.5623, 0.0381, 0.7934], ["Hf", 0.8537, 0.4665, 0.834], ["O", 0.9625, 0.256, 0.952], ["O", 0.7838, 0.5139, 0.554], ["Lu", 0.9298, 0.1078, 0.7078], ["O", 0.9239, 0.3026, 0.7267], ["Lu", 0.1087, 0.635, 0.767], ["O", 0.7391, 0.3575, 0.6727], ["O", 0.4414, 0.1091, 0.585], ["O", 0.2643, 0.4996, 0.5436], ["O", 0.2614, 0.7676, 0.8928], ["Hf", 0.9375, 0.0831, 0.6012], ["Hf", 0.9156, 0.6337, 0.5915], ["O", 0.6825, 0.7926, 0.79], ["O", 0.8521, 0.0059, 0.6543], ["O", 0.2131, 0.253, 0.9026], ["O", 0.3878, 0.4333, 0.8602], ["O", 0.0383, 0.7794, 0.9455], ["O", 0.2826, 0.8041, 0.6549], ["Lu", 0.88, 0.6982, 0.6996], ["Hf", 0.9331, 0.4067, 0.6711], ["O", 0.2342, 0.5377, 0.9463], ["O", 0.6822, 0.1979, 0.8664], ["O", 0.4791, 0.8691, 0.7307], ["Hf", 0.1787, 0.1949, 0.656], ["O", 0.7549, 0.131, 0.7448], ["Hf", 0.3054, 0.9027, 0.7148], ["O", 0.1351, 0.6695, 0.5864], ["O", 0.7556, 0.7503, 0.5876], ["O", 0.9339, 0.9925, 0.7735], ["O", 0.5223, 0.3489, 0.7954], ["O", 0.7215, 0.7799, 0.4974], ["O", 0.5297, 0.8632, 0.6056], ["O", 0.5895, 0.8371, 0.8714], ["O", 0.2919, 0.3411, 0.7613], ["O", 0.4781, 0.9701, 0.4969], ["O", 0.5592, 0.5584, 0.6054], ["Lu", 0.355, 0.3288, 0.5399], ["Lu", 0.086, 0.3151, 0.7638], ["Hf", 0.4289, 0.9423, 0.5578], ["O", 0.2955, 0.0304, 0.7628], ["O", 0.0138, 0.0455, 0.9009], ["O", 0.771, 0.3002, 0.4848], ["Lu", 0.4109, 0.1764, 0.7783], ["O", 0.1183, 0.1513, 0.7203], ["Hf", 0.875, 0.3696, 0.5302], ["O", 0.2297, 0.0026, 0.8568], ["O", 0.4263, 0.7037, 0.555], ["O", 0.5233, 0.1656, 0.72], ["O", 0.4541, 0.7957, 0.9698], ["O", 0.983, 0.224, 0.6474], ["Hf", 0.6439, 0.5172, 0.6622], ["O", 0.3627, 0.2799, 0.6626], ["O", 0.2831, 0.7833, 0.4814], ["Hf", 0.4261, 0.6978, 0.6252], ["O", 0.1348, 0.619, 0.461], ["O", 0.5156, 0.4381, 0.7056], ["O", 0.9986, 0.4445, 0.4922], ["O", 0.2937, 0.5718, 0.7405], ["Hf", 0.4632, 0.1331, 0.6508], ["O", 0.2631, 0.8717, 0.5665], ["Lu", 0.1255, 0.9851, 0.7939], ["O", 0.3242, 0.5477, 0.6421], ["Lu", 0.6268, 0.6258, 0.5429], ["O", 0.111, 0.1124, 0.4558], ["O", 0.4678, 0.6503, 0.888], ["O", 0.1736, 0.8258, 0.7498], ["Lu", 0.7626, 0.263, 0.9327], ["O", 0.1039, 0.0281, 0.6354], ["O", 0.3746, 0.3805, 0.9841], ["Hf", 0.3765, 0.4885, 0.7935], ["O", 0.8198, 0.5693, 0.6481], ["O", 0.9379, 0.7354, 0.7635], ["O", 0.6254, 0.6287, 0.986], ["O", 0.9814, 0.4581, 0.6033], ["O", 0.0115, 0.4774, 0.8013], ["O", 0.6243, 0.1223, 0.4576], ["Hf", 0.8635, 0.8671, 0.5311], ["O", 0.0079, 0.9339, 0.5693], ["Hf", 0.2972, 0.5809, 0.8874], ["Lu", 0.6675, 0.321, 0.7382], ["O", 0.0423, 0.1919, 0.8196], ["O", 0.6168, 0.6097, 0.4636], ["O", 0.035, 0.8434, 0.8409], ["O", 0.9308, 0.95, 0.4792], ["O", 0.0051, 0.5475, 0.7087], ["O", 0.9741, 0.7635, 0.6397], ["O", 0.8129, 0.6597, 0.8424], ["O", 0.7814, 0.9847, 0.8421], ["O", 0.1497, 0.3799, 0.6759], ["Hf", 0.1075, 0.8872, 0.8989], ["O", 0.2222, 0.2788, 0.5935], ["O", 0.4382, 0.1763, 0.8499], ["O", 0.2389, 0.5836, 0.8246], ["O", 0.4782, 0.0098, 0.9069], ["O", 0.2809, 0.2558, 0.4873], ["O", 0.4873, 0.4479, 0.4998], ["Hf", 0.1266, 0.8512, 0.6142], ["O", 0.6108, 0.0288, 0.663], ["O", 0.5451, 0.2849, 0.9359], ["O", 0.9154, 0.2185, 0.5599], ["O", 0.2571, 0.9765, 0.9441], ["O", 0.7785, 0.3457, 0.7956], ["O", 0.5158, 0.6192, 0.7917], ["Hf", 0.3216, 0.1098, 0.8948], ["Hf", 0.6256, 0.0042, 0.7303], ["Hf", 0.6051, 0.0256, 0.8556], ["O", 0.8937, 0.3297, 0.8757], ["Hf", 0.8656, 0.8335, 0.8106], ["O", 0.775, 0.9908, 0.5755], ["Lu", 0.1739, 0.4649, 0.605], ["Hf", 0.2522, 0.6818, 0.5344]]}, "structure_after_r2scan": {"lattice_angstrom": [[10.88, 0.0, 0.0], [0.0, 10.88, 0.0], [0.0, 0.0, 30.755]], "sites_fractional": [["Si", 0.008, 0.0148, 0.4397], ["Si", 0.2205, 0.2129, 0.4426], ["Si", 0.0326, 0.5157, 0.4468], ["Si", 0.228, 0.7288, 0.4375], ["Si", 0.5208, 0.0192, 0.4475], ["Si", 0.7234, 0.2307, 0.4413], ["Si", 0.5157, 0.5016, 0.4503], ["Si", 0.7143, 0.7259, 0.4472], ["Si", 0.126, 0.3704, 0.4001], ["Si", 0.3722, 0.1154, 0.4008], ["Si", 0.1175, 0.872, 0.3968], ["Si", 0.3765, 0.6139, 0.4011], ["Si", 0.6169, 0.3723, 0.3992], ["Si", 0.8699, 0.1269, 0.3978], ["Si", 0.6191, 0.8716, 0.4015], ["Si", 0.8739, 0.622, 0.406], ["Si", 0.9974, 0.2513, 0.3541], ["Si", 0.2492, 0.9951, 0.3539], ["Si", 0.9917, 0.7448, 0.3549], ["Si", 0.2505, 0.495, 0.3546], ["Si", 0.4932, 0.2463, 0.3548], ["Si", 0.7471, 0.9958, 0.3549], ["Si", 0.4964, 0.7466, 0.3554], ["Si", 0.7498, 0.4991, 0.3566], ["Si", 0.125, 0.125, 0.3095], ["Si", 0.375, 0.375, 0.3095], ["Si", 0.125, 0.625, 0.3095], ["Si", 0.375, 0.875, 0.3095], ["Si", 0.625, 0.125, 0.3095], ["Si", 0.875, 0.375, 0.3095], ["Si", 0.625, 0.625, 0.3095], ["Si", 0.875, 0.875, 0.3095], ["Si", 0.0, 0.0, 0.2653], ["Si", 0.25, 0.25, 0.2653], ["Si", 0.0, 0.5, 0.2653], ["Si", 0.25, 0.75, 0.2653], ["Si", 0.5, 0.0, 0.2653], ["Si", 0.75, 0.25, 0.2653], ["Si", 0.5, 0.5, 0.2653], ["Si", 0.75, 0.75, 0.2653], ["Si", 0.125, 0.375, 0.2211], ["Si", 0.375, 0.125, 0.2211], ["Si", 0.125, 0.875, 0.2211], ["Si", 0.375, 0.625, 0.2211], ["Si", 0.625, 0.375, 0.2211], ["Si", 0.875, 0.125, 0.2211], ["Si", 0.625, 0.875, 0.2211], ["Si", 0.875, 0.625, 0.2211], ["Si", 0.0, 0.25, 0.1769], ["Si", 0.25, 0.0, 0.1769], ["Si", 0.0, 0.75, 0.1769], ["Si", 0.25, 0.5, 0.1769], ["Si", 0.5, 0.25, 0.1769], ["Si", 0.75, 0.0, 0.1769], ["Si", 0.5, 0.75, 0.1769], ["Si", 0.75, 0.5, 0.1769], ["Si", 0.125, 0.125, 0.1327], ["Si", 0.375, 0.375, 0.1327], ["Si", 0.125, 0.625, 0.1327], ["Si", 0.375, 0.875, 0.1327], ["Si", 0.625, 0.125, 0.1327], ["Si", 0.875, 0.375, 0.1327], ["Si", 0.625, 0.625, 0.1327], ["Si", 0.875, 0.875, 0.1327], ["Si", 0.0037, 0.9991, 0.0894], ["Si", 0.2544, 0.2506, 0.0843], ["Si", 0.9999, 0.5037, 0.0852], ["Si", 0.2492, 0.7501, 0.0872], ["Si", 0.4991, 0.0038, 0.0861], ["Si", 0.7481, 0.2527, 0.088], ["Si", 0.4984, 0.4971, 0.0891], ["Si", 0.7556, 0.7502, 0.0877], ["Si", 0.1272, 0.3815, 0.0398], ["Si", 0.3881, 0.1313, 0.0348], ["Si", 0.1266, 0.8781, 0.042], ["Si", 0.3751, 0.6215, 0.0447], ["Si", 0.6248, 0.3793, 0.0428], ["Si", 0.8801, 0.1283, 0.0475], ["Si", 0.6343, 0.8827, 0.0454], ["Si", 0.8803, 0.6333, 0.0382], ["Si", 0.0208, 0.2274, 0.0013], ["Si", 0.2317, 0.0215, 0.9976], ["Si", 0.9761, 0.7944, 0.9946], ["Si", 0.2725, 0.4875, 0.9951], ["Si", 0.4927, 0.2924, 0.9878], ["Si", 0.7703, 0.0011, 0.001], ["Si", 0.5304, 0.7282, 0.0087], ["Si", 0.7285, 0.5229, 0.9994], ["O", 0.6604, 0.4903, 0.8599], ["O", 0.7264, 0.0889, 0.9616], ["Hf", 0.0419, 0.222, 0.8917], ["O", 0.9529, 0.7175, 0.5358], ["Hf", 0.7102, 0.9043, 0.6287], ["Hf", 0.432, 0.8353, 0.9106], ["O", 0.8646, 0.8919, 0.9848], ["O", 0.1272, 0.1269, 0.9888], ["O", 0.5368, 0.6891, 0.6752], ["O", 0.7182, 0.8471, 0.7026], ["Hf", 0.327, 0.4482, 0.6955], ["Hf", 0.6239, 0.6758, 0.8441], ["O", 0.7158, 0.5903, 0.7242], ["Hf", 0.5483, 0.3416, 0.8627], ["Lu", 0.8424, 0.1598, 0.8118], ["O", 0.7689, 0.4451, 0.9575], ["Hf", 0.5934, 0.7186, 0.7392], ["O", 0.32, 0.0504, 0.6696], ["O", 0.5617, 0.0445, 0.7934], ["Hf", 0.8526, 0.4713, 0.8355], ["O", 0.9626, 0.2588, 0.9529], ["O", 0.7826, 0.5185, 0.5537], ["Lu", 0.9307, 0.1112, 0.709], ["O", 0.9221, 0.3068, 0.7276], ["Lu", 0.1091, 0.6412, 0.7688], ["O", 0.7378, 0.3633, 0.6731], ["O", 0.4435, 0.1215, 0.585], ["O", 0.2602, 0.4987, 0.5427], ["O", 0.2624, 0.7719, 0.8938], ["Hf", 0.9352, 0.0885, 0.6022], ["Hf", 0.9116, 0.6382, 0.5919], ["O", 0.6844, 0.7967, 0.7896], ["O", 0.8453, 0.0161, 0.655], ["O", 0.213, 0.2581, 0.9029], ["O", 0.3903, 0.4398, 0.8611], ["O", 0.0382, 0.7826, 0.9461], ["O", 0.2828, 0.8081, 0.656], ["Lu", 0.8795, 0.7038, 0.7002], ["Hf", 0.9326, 0.4122, 0.672], ["O", 0.2343, 0.5422, 0.9472], ["O", 0.6833, 0.2026, 0.8669], ["O", 0.4791, 0.8741, 0.7318], ["Hf", 0.177, 0.1996, 0.6572], ["O", 0.7553, 0.1346, 0.7459], ["Hf", 0.3064, 0.9077, 0.7156], ["O", 0.1414, 0.6749, 0.5874], ["O", 0.754, 0.7544, 0.588], ["O", 0.9376, 0.9993, 0.7743], ["O", 0.5234, 0.3549, 0.7959], ["O", 0.726, 0.7807, 0.4973], ["O", 0.5283, 0.8687, 0.6028], ["O", 0.5873, 0.8438, 0.87], ["O", 0.2899, 0.347, 0.7633], ["O", 0.478, 0.9746, 0.4965], ["O", 0.5599, 0.5615, 0.6057], ["Lu", 0.3572, 0.3308, 0.5396], ["Lu", 0.0849, 0.3221, 0.7653], ["Hf", 0.4273, 0.9554, 0.5574], ["O", 0.2965, 0.0375, 0.7628], ["O", 0.016, 0.0494, 0.9011], ["O", 0.771, 0.303, 0.4846], ["Lu", 0.4125, 0.183, 0.7784], ["O", 0.119, 0.1596, 0.7214], ["Hf", 0.8731, 0.3737, 0.5298], ["O", 0.234, 0.0074, 0.858], ["O", 0.4221, 0.6989, 0.5556], ["O", 0.5264, 0.1722, 0.7199], ["O", 0.4582, 0.7989, 0.9695], ["O", 0.9824, 0.2297, 0.6484], ["Hf", 0.6425, 0.5237, 0.6628], ["O", 0.3583, 0.2824, 0.6673], ["O", 0.284, 0.7868, 0.4819], ["Hf", 0.4241, 0.7028, 0.6247], ["O", 0.1365, 0.6219, 0.4617], ["O", 0.5136, 0.4465, 0.7062], ["O", 0.9981, 0.4483, 0.4925], ["O", 0.2911, 0.5769, 0.7416], ["Hf", 0.462, 0.1408, 0.6515], ["O", 0.2649, 0.8809, 0.5676], ["Lu", 0.1287, 0.9913, 0.7955], ["O", 0.3251, 0.5512, 0.6423], ["Lu", 0.6235, 0.6291, 0.542], ["O", 0.1117, 0.1145, 0.4564], ["O", 0.4694, 0.6561, 0.8884], ["O", 0.1768, 0.8312, 0.7515], ["Lu", 0.7623, 0.2646, 0.9336], ["O", 0.0993, 0.0309, 0.6385], ["O", 0.3745, 0.3827, 0.9829], ["Hf", 0.3765, 0.4939, 0.7947], ["O", 0.818, 0.5751, 0.6491], ["O", 0.9403, 0.7445, 0.7635], ["O", 0.626, 0.6297, 0.986], ["O", 0.981, 0.465, 0.6048], ["O", 0.0109, 0.4835, 0.8031], ["O", 0.6252, 0.1251, 0.4577], ["Hf", 0.8647, 0.8726, 0.5315], ["O", 0.0085, 0.9412, 0.5702], ["Hf", 0.299, 0.5864, 0.8886], ["Lu", 0.6694, 0.3258, 0.7385], ["O", 0.0437, 0.1967, 0.82], ["O", 0.618, 0.6127, 0.4633], ["O", 0.036, 0.8477, 0.8421], ["O", 0.9326, 0.9534, 0.4798], ["O", 0.0034, 0.5512, 0.7107], ["O", 0.9738, 0.7676, 0.6398], ["O", 0.8139, 0.6666, 0.8429], ["O", 0.7815, 0.9899, 0.8418], ["O", 0.1476, 0.3876, 0.6759], ["Hf", 0.1094, 0.8905, 0.9005], ["O", 0.2239, 0.2818, 0.5954], ["O", 0.4371, 0.1823, 0.8502], ["O", 0.2388, 0.5884, 0.8259], ["O", 0.4804, 0.0157, 0.9072], ["O", 0.2839, 0.2546, 0.4875], ["O", 0.4886, 0.4534, 0.5], ["Hf", 0.128, 0.8566, 0.6143], ["O", 0.6027, 0.0275, 0.6632], ["O", 0.5463, 0.2879, 0.9364], ["O", 0.9113, 0.2253, 0.5616], ["O", 0.2589, 0.9796, 0.945], ["O", 0.7791, 0.3523, 0.7964], ["O", 0.5149, 0.6254, 0.7921], ["Hf", 0.3234, 0.1154, 0.8964], ["Hf", 0.626, 0.0083, 0.7304], ["Hf", 0.6048, 0.0313, 0.8557], ["O", 0.8938, 0.3322, 0.8759], ["Hf", 0.8675, 0.839, 0.8113], ["O", 0.7742, 0.9955, 0.576], ["Lu", 0.1738, 0.4691, 0.6052], ["Hf", 0.2503, 0.6805, 0.5335]]}, "definitions": "The barrier for holes is the channel's valence edge less the insulator's, and that for electrons is the insulator's conduction edge less the channel's. By our own rule, the glass's valence edge passes over one filled level for every 20 anions, which in oxides usually puts it 0.2 to 0.7 eV under the highest, and with nitrogen can put it further. Its conduction edge passes over up to as many empty levels that are spread over fewer than ten atoms.", "run_times": ["r²SCAN and HSE06 on the channel's crystal in our DFT code (8 atoms): 26 s on 16 vCPUs (Intel Xeon).", "melt, quench and vibrations of the glass with PET-MAD, 6 runs (97 atoms): 1,562 to 2,015 s each on 4 vCPUs (AMD EPYC).", "r²SCAN relaxation of the glass in our DFT code, 6 runs (97 atoms): 125 to 621 s each on 16 vCPUs (AMD EPYC, Intel Xeon).", "levels of the glass in our DFT code, once with HSE06 and twice with dielectric-dependent PBE0, 6 runs (97 atoms): 399 to 731 s each on 16 vCPUs (AMD EPYC, Intel Xeon).", "melt and quench of the insulator on the channel with PET-MAD, 10 runs (218 atoms): 558 to 1,897 s each on 16 vCPUs (AMD EPYC, Intel Xeon).", "r²SCAN relaxation of the stack in our DFT code, 10 runs (218 atoms): 153 to 348 s each on 16 vCPUs (AMD EPYC, Intel Xeon)."]}